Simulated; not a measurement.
{"formula": "Y2RhGa3", "space_group": "Cm", "property": "plasma frequency and Fermi velocity", "method": {"name": "r²SCAN", "program": "The DFT code and BoltzTraP2 26.3.1", "known_error": "In our tests on 28 metals, its plasma frequencies missed the measured ones by 13% in the median and were mostly too high, most of all in the magnets Fe and FeSn, at 1.7 and 2.6 times the measured."}, "notes": ["BoltzTraP2 interpolated the bands from 485 irreducible k-points. The sums over the Fermi surface are at 300 K, without spin–orbit coupling. The plasma frequency is Drude's, unscreened. All electrons are taken to have one mean free path λ, which isn't calculated. Correlations that make electrons heavier are left out."], "values": {"plasma_frequency_eV": 3.77, "rms_fermi_velocity_1e5_m_per_s": 4.26, "resistivity_times_mean_free_path_1e-16_ohm_m2": 16.0, "lowest_plasma_frequency_eV": 3.21, "highest_plasma_frequency_eV": 4.55, "resistivity_times_mean_free_path_along_best_axis_1e-16_ohm_m2": 12.1, "resistivity_times_mean_free_path_along_worst_axis_1e-16_ohm_m2": 21.6}, "structure": {"cell": {"a": 10.394, "b": 4.277, "c": 7.095, "beta": 131.55}, "sites": [["Y", "2a", 0, 0, 0], ["Y", "2a", 0.094, 0, 0.6014], ["Rh", "2a", 0.3865, 0, 0.6016], ["Ga", "2a", 0.3807, 0, 0.2087], ["Ga", "2a", 0.7029, 0, 0.0015], ["Ga", "2a", 0.7162, 0, 0.4158]], "relaxed_in": "r²SCAN", "starting_structure": "a calculated one from the Alexandria database"}, "ground_state": {"method": "r²SCAN", "program": "dft", "energy_above_hull_meV_per_atom": 37, "magnetic_order": "none"}, "notes_on_the_results": {"notes": ["The plasma frequency is 4.55 eV along b, 3.41 at 5° from c and 3.21 at 5° from the normal to the bc plane, with a root mean square of 3.77. On their own k-mesh, these sums have 0.59 states per eV and atom at the Fermi level.", "The resistivity times λ is 12.1 × 10⁻¹⁶ Ω m² along b, 17.0 at 2° from c and 21.6 at 2° from the normal to the bc plane, with a harmonic mean of 16.0."]}, "run_times": {"this_property": ["r²SCAN single point with band energies (6 atoms, 384 k-points, bands at 176 k-points): 26 s on 4 vCPUs (AMD EPYC).", "r²SCAN single point with band energies, 2 runs (6 atoms, 384 k-points): 6 s (bands at 485 k-points) and 13 s (bands at 320 k-points) on 16 vCPUs (AMD EPYC).", "BoltzTraP2, band interpolation and Boltzmann transport, 2 runs (6 atoms, 4 bands): 4 s (176 irreducible k-points) and 5 s (485 irreducible k-points) on 4 vCPUs (Intel Xeon).", "Together these used 7.4 vCPU-minutes."]}}